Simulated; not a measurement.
{"material": "Ag₃Sb on AlGaN₂(0001)", "family": "contacts to nitride semiconductors", "design": {"semiconductor": "AlGaN2", "face": "(0001)", "contact": "Ag3Sb"}, "name": "Ag₃Sb on AlGaN₂(0001)", "semiconductor": "AlGaN2", "semiconductor_face": "(0001)", "contact": "Ag3Sb", "contact_structure": "relaxed from COD 1510041", "contact_space_group": "Pmmn", "spin": "none, so any magnetic order is left out", "terminating_element": null, "segregated_element": null, "method": "Periodic cells of alternating semiconductor and contact, each with two interfaces and its own orientation of the contact, which takes the strain. The learned potential PET-MAD chose each cell's endings and arrangement. Our DFT code then relaxed all but the semiconductor's middle in r²SCAN (PAW, 480 eV). A barrier joins r²SCAN's Fermi level to the bulk's HSE06 band edges through the electrostatic potential in that middle, with spin–orbit coupling in the valence edge. It is the named face's, and the interface energy is the mean of that face's and the opposite one's. The interface energy is against the bulk semiconductor and the strained contact, whose strain energy is the learned potential's, at the chemical potentials given, which are in the middle of any range that is left free, and against the pure element for any added atoms. That with no reservoir has each cell at the potentials that favour it least, of those that the two crystals allow with the difference between the two mixed elements held as given. A relaxation has settled once its forces are under 0.12 eV/Å and the next step promises under 0.03 eV, or once they are under 0.35 eV/Å and two steps have gained under 0.03 eV.", "check_against_measurements": {"summary": "This method failed its comparison with measurements on such contacts. Against published electron barriers of 13 contacts on GaN and AlN, it was 1.16 eV off (root mean square), though studies of n-type and p-type layers differ by more than that among themselves. Within one study, the difference between two contacts was 1.00 eV off, which is worse than the 0.42 eV of predicting none. AlGaN₂, BN, most compounds and interface energies are unchecked. That comparison came before the search was made to favour stoichiometric faces, and a rerun of most of its cases was still worse than predicting none. The calculated gaps of GaN and AlN are 3.15 and 5.61 eV, against a measured 3.43 (Liu et al., MRS Proceedings) and 6.02 (Physical Review B 82, 075208, 2010). So these values are this method's, and aren't known to be a real contact's.", "properties": {}}, "notes": ["across this face the ordered alloy is a stack of pure planes, and each face is tried with only three of its four endings, so which parent compound's layer the contact meets, and a surplus of up to a plane, needn't be a preference", "on this polar face the barrier is rough, as the potential's slope in the semiconductor's middle is followed in a straight line to the face", "every interface is clean and at 0 K; the search lets the outer 3 to 4 Å of each crystal mix, which for a reactive metal can take up most or all of the contact, as that may be only 11 Å thick", "the search is short and can miss the lowest arrangement, and the barriers have no image lowering or band bending", "the k-mesh is shifted to leave out the zone's centre, so states at a band's very edge aren't sampled; a negative barrier means that the Fermi level lies in the band, and its size is rough", "VASP supplied the band edges' small steps from the k-mesh to the true extrema, and the spin–orbit shift", "the two mixed elements' chemical potentials differ as the energies of formation of AlN and GaN do, or as nearly as the contact allows", "in choosing the cells, any more or less N than a stoichiometric face has was priced at whichever end of the semiconductor's range of chemical potentials favours it least", "AlGaN₂ is an ordered crystal, which stands for the alloy with equal parts", "the search could add or remove outer atoms, so the element that meets the contact needn't be the one that usually ends this face"], "electron_barrier_eV": 1.35, "hole_barrier_eV": 2.84, "hse06_band_gap_eV": 4.18, "interface_energy_J_per_m2": 1.45, "interface_energy_with_no_reservoir_J_per_m2": 1.45, "values_are": "means over the cells", "cells_without_a_result": 0, "barrier_standard_error_eV": 0.19, "barrier_standard_error_is": "from the 0.27 eV by which such a contact's cells usually scatter", "chemical_potentials_against_the_elements_eV": {"Al": -2.6, "Ga": -0.65, "N": -0.65, "Ag": 0.04, "Sb": 0.04}, "cells": [{"contact_face": "(010)", "contact_strains_percent": [2.5, -3.4], "area_angstrom2": 51.4, "formula": "Ag30Al24Ga30N54Sb11", "electron_barrier_eV": 1.29, "hole_barrier_eV": 2.89, "interface_energy_J_per_m2": 1.51, "rough_electron_barrier_at_the_opposite_face_eV": 2.92, "k_mesh": [6, 4, 1], "largest_force_eV_per_angstrom": 0.084, "relaxation_settled": true, "thickest_mixed_layer_angstrom": 0.0, "contact_atoms": 41, "contact_atoms_over_3.6_angstrom_from_the_semiconductors": 31, "structure_from_the_learned_potential": {"lattice_angstrom": [[0.0, 5.448, 0.0], [-9.436, 0.0, 0.0], [0.783, -1.432, 39.67]], "species": ["Ag", "Ag", "Ag", "Ag", "Ag", "Ag", "Ag", "Ag", "Sb", "Sb", "N", "N", "N", "N", "N", "N", "Ga", "Ga", "Ga", "Ga", "Ga", "Ga", "N", "N", "N", "N", "N", "N", "Al", "Al", "Al", "Al", "Al", "Al", "N", "N", "N", "N", "N", "N", "Ga", "Ga", "Ga", "Ga", "Ga", "Ga", "N", "N", "N", "N", "N", "N", "Al", "Al", "Al", "Al", "Al", "Al", "N", "N", "N", "N", "N", "N", "Ga", "Ga", "Ga", "Ga", "Ga", "Ga", "N", "N", "N", "N", "N", "N", "Al", "Al", "Al", "Al", "Al", "Al", "N", "N", "N", "N", "N", "N", "Ga", "Ga", "Ga", "Ga", "Ga", "Ga", "N", "N", "N", "N", "N", "N", "Al", "Al", "Al", "Al", "Al", "Al", "N", "N", "N", "N", "N", "N", "Ga", "Ga", "Ga", "Ga", "Ga", "Ga", "Sb", "Sb", "Sb", "Ag", "Ag", "Ag", "Ag", "Ag", "Ag", "Ag", "Ag", "Ag", "Ag", "Sb", "Sb", "Ag", "Ag", "Ag", "Ag", "Sb", "Sb", "Ag", "Ag", "Ag", "Ag", "Ag", "Ag", "Ag", "Ag", "Sb", "Sb"], "cartesian_positions_angstrom": [[-9.465, 0.696, -15.248], [-4.731, 0.55, -14.883], [-2.216, 4.443, -14.878], [-7.272, 4.445, -14.864], [-4.718, 2.853, -12.801], [-6.292, 0.133, -12.605], [-0.006, 5.345, -12.666], [-3.155, 0.136, -12.606], [-7.937, 2.594, -12.631], [-1.494, 2.605, -12.631], [-4.719, 2.737, -10.556], [-1.563, 2.716, -10.527], [-7.876, 2.716, -10.527], [-6.293, 0.0, -10.429], [-3.145, 0.001, -10.43], [-0.001, 5.428, -10.449], [-4.718, 4.53, -9.878], [-3.189, 1.814, -9.87], [-6.248, 1.814, -9.869], [-7.86, 4.56, -9.851], [-1.578, 4.56, -9.85], [-0.001, 1.772, -9.83], [-6.294, 1.826, -7.896], [-3.143, 1.827, -7.896], [-4.718, 4.536, -7.884], [-7.864, 4.528, -7.881], [-1.573, 4.528, -7.881], [0.0, 1.818, -7.884], [-3.15, 0.0, -7.334], [-6.286, -0.001, -7.334], [-4.718, 2.732, -7.319], [-0.0, 5.436, -7.319], [-7.858, 2.724, -7.309], [-1.578, 2.724, -7.309], [-6.293, 5.45, -5.43], [-7.865, 2.722, -5.418], [-3.146, 5.45, -5.43], [-4.719, 2.723, -5.421], [-0.001, 0.001, -5.424], [-1.573, 2.722, -5.418], [-7.862, 4.541, -4.763], [-9.437, 1.815, -4.759], [-4.719, 4.542, -4.767], [-6.291, 1.815, -4.762], [-1.575, 4.542, -4.763], [-3.147, 1.815, -4.762], [-7.864, 4.54, -2.798], [-9.436, 1.816, -2.798], [-4.718, 4.54, -2.798], [-6.291, 1.816, -2.798], [-1.573, 4.54, -2.798], [-3.145, 1.816, -2.798], [-6.291, 5.448, -2.226], [-7.864, 2.724, -2.226], [-3.145, 5.448, -2.226], [-4.718, 2.724, -2.226], [0.0, 0.0, -2.226], [-1.573, 2.724, -2.226], [-6.291, 5.448, -0.334], [-7.864, 2.724, -0.334], [-3.145, 5.448, -0.334], [-4.718, 2.724, -0.334], [0.0, 0.0, -0.334], [-1.573, 2.724, -0.334], [-7.864, 4.54, 0.334], [-9.436, 1.816, 0.334], [-4.718, 4.54, 0.334], [-6.291, 1.816, 0.334], [-1.573, 4.54, 0.334], [-3.145, 1.816, 0.334], [-7.864, 4.54, 2.3], [-9.436, 1.816, 2.3], [-4.718, 4.54, 2.3], [-6.291, 1.816, 2.3], [-1.573, 4.54, 2.3], [-3.145, 1.816, 2.3], [-6.291, 5.448, 2.872], [-7.864, 2.724, 2.872], [-3.145, 5.448, 2.872], [-4.718, 2.724, 2.872], [0.0, 0.0, 2.872], [-1.573, 2.724, 2.872], [-6.292, 5.449, 4.785], [-7.858, 2.728, 4.775], [-3.153, 5.446, 4.769], [-4.726, 2.729, 4.775], [0.005, -0.003, 4.767], [-1.574, 2.724, 4.781], [-7.864, 4.54, 5.431], [-9.426, 1.812, 5.405], [-4.72, 4.54, 5.433], [-6.29, 1.818, 5.433], [-1.574, 4.553, 5.405], [-3.16, 1.813, 5.408], [-9.421, 1.805, 7.379], [-3.163, 1.808, 7.383], [-7.869, 4.536, 7.424], [-4.714, 4.538, 7.428], [-1.573, 4.562, 7.381], [-6.287, 1.817, 7.427], [-1.573, 2.726, 7.84], [-9.44, 0.004, 7.957], [-3.141, 0.006, 7.959], [-7.868, 2.717, 7.962], [-6.293, 5.445, 7.962], [-4.713, 2.723, 7.974], [-1.574, 2.734, 9.685], [-3.127, 0.013, 9.914], [-6.301, 5.439, 9.876], [-7.883, 2.708, 9.894], [-9.454, 0.008, 9.919], [-4.7, 2.726, 9.922], [-1.575, 4.481, 10.477], [-6.292, 1.805, 10.549], [-0.062, 1.846, 10.498], [-3.082, 1.849, 10.515], [-7.872, 4.536, 10.538], [-4.716, 4.558, 10.553], [-1.574, 2.669, 12.741], [-7.711, 4.343, 13.222], [-4.902, 4.987, 13.194], [-6.276, 1.954, 13.126], [-1.632, 5.219, 14.344], [-3.78, 1.832, 14.415], [-8.791, 1.566, 14.32], [-1.537, 2.69, 15.859], [-3.981, 4.386, 15.811], [-8.67, 4.47, 15.854], [-6.328, 2.701, 15.939], [-1.628, 5.328, 17.233], [-6.292, 5.341, 17.281], [-8.666, 1.714, 17.297], [-3.964, 1.705, 17.279], [-8.681, 4.398, 18.74], [-3.966, 4.323, 18.784], [-1.608, 2.705, 18.887], [-6.324, 2.731, 18.918], [-1.662, 5.401, 20.267], [-6.264, 5.412, 20.319], [-8.684, 1.86, 20.403], [-3.967, 1.826, 20.487], [-1.631, 2.832, 21.884], [-6.294, 2.833, 21.902], [-8.688, 4.556, 21.606], [-3.959, 4.461, 21.801], [-1.702, 5.566, 23.267], [-6.212, 5.562, 23.294], [-8.678, 1.869, 23.345], [-3.956, 1.833, 24.013]]}, "structure_relaxed_in_r2scan": {"lattice_angstrom": [[0.0, 5.448, 0.0], [-9.436, 0.0, 0.0], [0.845, -1.56, 39.711]], "species": ["Ag", "Ag", "Ag", "Ag", "Ag", "Ag", "Ag", "Ag", "Sb", "Sb", "N", "N", "N", "N", "N", "N", "Ga", "Ga", "Ga", "Ga", "Ga", "Ga", "N", "N", "N", "N", "N", "N", "Al", "Al", "Al", "Al", "Al", "Al", "N", "N", "N", "N", "N", "N", "Ga", "Ga", "Ga", "Ga", "Ga", "Ga", "N", "N", "N", "N", "N", "N", "Al", "Al", "Al", "Al", "Al", "Al", "N", "N", "N", "N", "N", "N", "Ga", "Ga", "Ga", "Ga", "Ga", "Ga", "N", "N", "N", "N", "N", "N", "Al", "Al", "Al", "Al", "Al", "Al", "N", "N", "N", "N", "N", "N", "Ga", "Ga", "Ga", "Ga", "Ga", "Ga", "N", "N", "N", "N", "N", "N", "Al", "Al", "Al", "Al", "Al", "Al", "N", "N", "N", "N", "N", "N", "Ga", "Ga", "Ga", "Ga", "Ga", "Ga", "Sb", "Sb", "Sb", "Ag", "Ag", "Ag", "Ag", "Ag", "Ag", "Ag", "Ag", "Ag", "Ag", "Sb", "Sb", "Ag", "Ag", "Ag", "Ag", "Sb", "Sb", "Ag", "Ag", "Ag", "Ag", "Ag", "Ag", "Ag", "Ag", "Sb", "Sb"], "cartesian_positions_angstrom": [[-9.531, 0.856, -15.182], [-4.759, 0.631, -14.868], [-2.264, 4.516, -14.942], [-7.316, 4.567, -14.933], [-4.704, 2.824, -12.788], [-6.307, 0.124, -12.612], [0.009, 5.385, -12.658], [-3.155, 0.14, -12.621], [-7.906, 2.66, -12.615], [-1.502, 2.631, -12.627], [-4.714, 2.73, -10.535], [-1.556, 2.71, -10.521], [-7.872, 2.715, -10.513], [-6.291, -0.003, -10.427], [-3.141, -0.004, -10.436], [0.004, 5.433, -10.432], [-4.716, 4.528, -9.886], [-3.181, 1.806, -9.874], [-6.247, 1.808, -9.871], [-7.858, 4.561, -9.845], [-1.573, 4.558, -9.856], [0.003, 1.774, -9.821], [-6.293, 1.822, -7.887], [-3.14, 1.822, -7.89], [-4.716, 4.533, -7.88], [-7.862, 4.526, -7.87], [-1.572, 4.525, -7.877], [0.002, 1.816, -7.871], [-3.148, -0.004, -7.336], [-6.284, -0.005, -7.335], [-4.717, 2.728, -7.324], [0.0, 5.434, -7.321], [-7.856, 2.722, -7.306], [-1.577, 2.722, -7.309], [-6.29, 5.448, -5.424], [-7.863, 2.72, -5.41], [-3.144, 5.448, -5.425], [-4.717, 2.721, -5.418], [0.0, -0.002, -5.418], [-1.572, 2.721, -5.411], [-7.861, 4.54, -4.768], [-9.436, 1.812, -4.764], [-4.717, 4.539, -4.773], [-6.288, 1.812, -4.766], [-1.574, 4.54, -4.768], [-3.147, 1.812, -4.767], [-7.864, 4.54, -2.798], [-9.436, 1.816, -2.798], [-4.718, 4.54, -2.798], [-6.291, 1.816, -2.798], [-1.573, 4.54, -2.798], [-3.145, 1.816, -2.798], [-6.291, 5.448, -2.226], [-7.864, 2.724, -2.226], [-3.145, 5.448, -2.226], [-4.718, 2.724, -2.226], [0.0, 0.0, -2.226], [-1.573, 2.724, -2.226], [-6.291, 5.448, -0.334], [-7.864, 2.724, -0.334], [-3.145, 5.448, -0.334], [-4.718, 2.724, -0.334], [0.0, 0.0, -0.334], [-1.573, 2.724, -0.334], [-7.864, 4.54, 0.334], [-9.436, 1.816, 0.334], [-4.718, 4.54, 0.334], [-6.291, 1.816, 0.334], [-1.573, 4.54, 0.334], [-3.145, 1.816, 0.334], [-7.864, 4.54, 2.3], [-9.436, 1.816, 2.3], [-4.718, 4.54, 2.3], [-6.291, 1.816, 2.3], [-1.573, 4.54, 2.3], [-3.145, 1.816, 2.3], [-6.291, 5.448, 2.872], [-7.864, 2.724, 2.872], [-3.145, 5.448, 2.872], [-4.718, 2.724, 2.872], [0.0, 0.0, 2.872], [-1.573, 2.724, 2.872], [-6.291, 5.451, 4.782], [-7.856, 2.728, 4.771], [-3.154, 5.447, 4.764], [-4.726, 2.73, 4.771], [0.007, -0.003, 4.762], [-1.574, 2.724, 4.777], [-7.863, 4.54, 5.437], [-9.424, 1.811, 5.41], [-4.72, 4.54, 5.441], [-6.29, 1.819, 5.444], [-1.574, 4.555, 5.407], [-3.161, 1.813, 5.414], [-9.422, 1.806, 7.368], [-3.166, 1.812, 7.374], [-7.867, 4.538, 7.412], [-4.717, 4.54, 7.419], [-1.574, 4.566, 7.366], [-6.29, 1.821, 7.42], [-1.574, 2.73, 7.846], [-9.439, 0.004, 7.97], [-3.143, 0.008, 7.971], [-7.871, 2.72, 7.983], [-6.294, 5.45, 7.985], [-4.716, 2.726, 7.998], [-1.571, 2.734, 9.676], [-3.126, 0.013, 9.9], [-6.298, 5.444, 9.88], [-7.888, 2.712, 9.892], [-9.45, 0.002, 9.907], [-4.701, 2.729, 9.922], [-1.574, 4.475, 10.478], [-6.298, 1.812, 10.598], [-0.066, 1.84, 10.517], [-3.078, 1.85, 10.529], [-7.869, 4.536, 10.567], [-4.712, 4.562, 10.575], [-1.571, 2.578, 12.726], [-7.671, 4.356, 13.237], [-4.862, 4.943, 13.217], [-6.306, 1.911, 13.159], [-1.63, 5.221, 14.378], [-3.816, 1.829, 14.425], [-8.789, 1.544, 14.373], [-1.557, 2.7, 15.895], [-3.976, 4.345, 15.846], [-8.696, 4.428, 15.874], [-6.347, 2.683, 15.975], [-1.646, 5.327, 17.227], [-6.308, 5.298, 17.311], [-8.659, 1.698, 17.322], [-3.997, 1.678, 17.295], [-8.687, 4.415, 18.798], [-3.968, 4.348, 18.829], [-1.618, 2.716, 18.846], [-6.327, 2.777, 18.914], [-1.661, 5.436, 20.255], [-6.254, 5.477, 20.356], [-8.685, 1.917, 20.415], [-3.957, 1.887, 20.487], [-1.634, 2.873, 21.881], [-6.28, 2.87, 21.884], [-8.685, 4.587, 21.684], [-3.952, 4.496, 21.84], [-1.674, 5.558, 23.313], [-6.222, 5.549, 23.345], [-8.662, 1.868, 23.356], [-3.948, 1.778, 24.036]]}}, {"contact_face": "(100)", "contact_strains_percent": [4.9, 2.5], "area_angstrom2": 34.3, "formula": "Ag19Al16Ga20N36Sb8", "electron_barrier_eV": 1.4, "hole_barrier_eV": 2.78, "interface_energy_J_per_m2": 1.39, "rough_electron_barrier_at_the_opposite_face_eV": 3.11, "k_mesh": [6, 4, 1], "largest_force_eV_per_angstrom": 0.072, "relaxation_settled": true, "thickest_mixed_layer_angstrom": 0.0, "contact_atoms": 27, "contact_atoms_over_3.6_angstrom_from_the_semiconductors": 20, "structure_from_the_learned_potential": {"lattice_angstrom": [[0.0, 5.448, 0.0], [-6.291, 0.0, 0.0], [-3.141, -1.925, 39.606]], "species": ["Ag", "Ag", "Ag", "Sb", "Ag", "Ag", "Ag", "Sb", "N", "N", "N", "N", "Ga", "Ga", "Ga", "Ga", "N", "N", "N", "N", "Al", "Al", "Al", "Al", "N", "N", "N", "N", "Ga", "Ga", "Ga", "Ga", "N", "N", "N", "N", "Al", "Al", "Al", "Al", "N", "N", "N", "N", "Ga", "Ga", "Ga", "Ga", "N", "N", "N", "N", "Al", "Al", "Al", "Al", "N", "N", "N", "N", "Ga", "Ga", "Ga", "Ga", "N", "N", "N", "N", "Al", "Al", "Al", "Al", "N", "N", "N", "N", "Ga", "Ga", "Ga", "Ga", "Sb", "Ag", "Sb", "Ag", "Ag", "Sb", "Ag", "Ag", "Ag", "Sb", "Ag", "Ag", "Ag", "Ag", "Sb", "Ag", "Ag", "Sb", "Ag"], "cartesian_positions_angstrom": [[-3.148, 2.029, -14.974], [-4.797, 4.499, -14.932], [-1.495, 4.497, -14.936], [-0.005, 1.85, -14.882], [-1.605, 2.77, -12.667], [-4.686, 2.77, -12.668], [-6.288, 5.483, -12.662], [-3.148, 0.02, -12.62], [-3.147, 5.442, -10.524], [-1.577, 2.719, -10.466], [-4.717, 2.719, -10.467], [-0.001, 0.001, -10.466], [-0.001, 1.814, -9.875], [-1.543, 4.52, -9.857], [-4.749, 4.52, -9.857], [-3.147, 1.846, -9.852], [-1.58, 4.542, -7.887], [-4.712, 4.542, -7.887], [-3.146, 1.804, -7.885], [-0.0, 1.819, -7.88], [-0.0, 0.006, -7.328], [-4.72, 2.721, -7.327], [-1.572, 2.72, -7.327], [-3.145, 5.445, -7.313], [-3.147, 5.448, -5.418], [-4.718, 2.724, -5.424], [-0.001, -0.002, -5.426], [-1.575, 2.725, -5.424], [-4.72, 4.539, -4.765], [-6.292, 1.816, -4.768], [-1.573, 4.54, -4.765], [-3.146, 1.818, -4.764], [-4.718, 4.54, -2.798], [-6.291, 1.816, -2.798], [-1.573, 4.54, -2.798], [-3.145, 1.816, -2.798], [-3.145, 5.448, -2.226], [-4.718, 2.724, -2.226], [0.0, 0.0, -2.226], [-1.573, 2.724, -2.226], [-3.145, 5.448, -0.334], [-4.718, 2.724, -0.334], [0.0, 0.0, -0.334], [-1.573, 2.724, -0.334], [-4.718, 4.54, 0.334], [-6.291, 1.816, 0.334], [-1.573, 4.54, 0.334], [-3.145, 1.816, 0.334], [-4.718, 4.54, 2.3], [-6.291, 1.816, 2.3], [-1.573, 4.54, 2.3], [-3.145, 1.816, 2.3], [-3.145, 5.448, 2.872], [-4.718, 2.724, 2.872], [0.0, 0.0, 2.872], [-1.573, 2.724, 2.872], [-3.146, 5.451, 4.771], [-4.714, 2.724, 4.772], [-0.001, -0.0, 4.778], [-1.579, 2.724, 4.772], [-4.713, 4.54, 5.421], [-6.292, 1.825, 5.413], [-1.58, 4.54, 5.421], [-3.146, 1.812, 5.433], [-4.708, 4.538, 7.4], [-1.583, 4.538, 7.399], [0.0, 1.835, 7.384], [-3.145, 1.805, 7.423], [-6.291, 5.458, 7.899], [-1.573, 2.726, 7.956], [-4.718, 2.726, 7.956], [-3.145, 5.438, 7.981], [-0.002, 0.031, 9.761], [-1.58, 2.725, 9.882], [-4.714, 2.725, 9.881], [-3.147, 5.425, 9.94], [-0.001, 1.802, 10.499], [-3.147, 1.81, 10.528], [-1.529, 4.55, 10.542], [-4.765, 4.551, 10.542], [-6.29, 4.589, 12.769], [-6.289, 1.858, 13.147], [-3.15, 2.002, 13.309], [-4.801, 2.946, 15.38], [-1.493, 2.932, 15.382], [-3.138, -0.007, 15.356], [-0.008, 0.133, 15.455], [-4.664, 1.056, 17.619], [-3.144, 3.564, 17.809], [-6.292, 3.636, 17.75], [-1.619, 1.058, 17.634], [-4.73, 2.642, 20.074], [-1.558, 2.642, 20.08], [-6.288, 0.094, 19.985], [-3.145, 0.05, 19.998], [-4.706, 0.884, 22.321], [-3.145, 3.543, 22.326], [-6.292, 3.523, 22.471], [-1.584, 0.884, 22.325]]}, "structure_relaxed_in_r2scan": {"lattice_angstrom": [[0.0, 5.448, 0.0], [-6.291, 0.0, 0.0], [-3.144, -1.884, 39.549]], "species": ["Ag", "Ag", "Ag", "Sb", "Ag", "Ag", "Ag", "Sb", "N", "N", "N", "N", "Ga", "Ga", "Ga", "Ga", "N", "N", "N", "N", "Al", "Al", "Al", "Al", "N", "N", "N", "N", "Ga", "Ga", "Ga", "Ga", "N", "N", "N", "N", "Al", "Al", "Al", "Al", "N", "N", "N", "N", "Ga", "Ga", "Ga", "Ga", "N", "N", "N", "N", "Al", "Al", "Al", "Al", "N", "N", "N", "N", "Ga", "Ga", "Ga", "Ga", "N", "N", "N", "N", "Al", "Al", "Al", "Al", "N", "N", "N", "N", "Ga", "Ga", "Ga", "Ga", "Sb", "Ag", "Sb", "Ag", "Ag", "Sb", "Ag", "Ag", "Ag", "Sb", "Ag", "Ag", "Ag", "Ag", "Sb", "Ag", "Ag", "Sb", "Ag"], "cartesian_positions_angstrom": [[-3.146, 2.074, -14.961], [-4.76, 4.499, -14.918], [-1.532, 4.5, -14.917], [-0.001, 1.753, -14.855], [-1.587, 2.737, -12.652], [-4.703, 2.738, -12.652], [-6.29, 5.312, -12.647], [-3.146, 0.115, -12.629], [-3.146, 5.458, -10.529], [-1.576, 2.727, -10.462], [-4.715, 2.727, -10.462], [0.0, 0.006, -10.459], [-0.0, 1.818, -9.874], [-1.545, 4.529, -9.858], [-4.746, 4.529, -9.858], [-3.145, 1.855, -9.844], [-1.581, 4.545, -7.886], [-4.71, 4.546, -7.886], [-3.146, 1.808, -7.879], [0.0, 1.822, -7.878], [-0.0, 0.01, -7.327], [-4.721, 2.724, -7.322], [-1.57, 2.724, -7.322], [-3.145, 5.449, -7.308], [-3.145, 5.45, -5.413], [-4.717, 2.727, -5.42], [-0.0, 0.0, -5.423], [-1.574, 2.727, -5.42], [-4.72, 4.542, -4.764], [-6.291, 1.818, -4.768], [-1.571, 4.542, -4.764], [-3.145, 1.82, -4.764], [-4.718, 4.54, -2.798], [-6.291, 1.816, -2.798], [-1.573, 4.54, -2.798], [-3.145, 1.816, -2.798], [-3.145, 5.448, -2.226], [-4.718, 2.724, -2.226], [0.0, 0.0, -2.226], [-1.573, 2.724, -2.226], [-3.145, 5.448, -0.334], [-4.718, 2.724, -0.334], [0.0, 0.0, -0.334], [-1.573, 2.724, -0.334], [-4.718, 4.54, 0.334], [-6.291, 1.816, 0.334], [-1.573, 4.54, 0.334], [-3.145, 1.816, 0.334], [-4.718, 4.54, 2.3], [-6.291, 1.816, 2.3], [-1.573, 4.54, 2.3], [-3.145, 1.816, 2.3], [-3.145, 5.448, 2.872], [-4.718, 2.724, 2.872], [0.0, 0.0, 2.872], [-1.573, 2.724, 2.872], [-3.146, 5.447, 4.771], [-4.712, 2.718, 4.773], [-0.0, -0.005, 4.781], [-1.579, 2.718, 4.773], [-4.71, 4.532, 5.423], [-6.291, 1.82, 5.416], [-1.581, 4.532, 5.423], [-3.146, 1.807, 5.437], [-4.705, 4.524, 7.394], [-1.586, 4.524, 7.394], [-0.0, 1.821, 7.382], [-3.146, 1.795, 7.419], [-6.291, 5.441, 7.897], [-1.573, 2.712, 7.971], [-4.718, 2.712, 7.971], [-3.146, 5.43, 7.993], [-0.0, 0.001, 9.749], [-1.574, 2.708, 9.889], [-4.718, 2.708, 9.889], [-3.146, 5.419, 9.94], [-0.0, 1.766, 10.519], [-3.146, 1.805, 10.572], [-1.528, 4.536, 10.544], [-4.763, 4.536, 10.544], [-6.291, 4.715, 12.776], [-6.291, 1.944, 13.182], [-3.146, 2.022, 13.298], [-4.797, 2.97, 15.395], [-1.495, 2.968, 15.396], [-3.145, -0.001, 15.391], [-0.003, 0.159, 15.465], [-4.664, 1.051, 17.631], [-3.146, 3.52, 17.772], [-6.291, 3.713, 17.757], [-1.627, 1.051, 17.633], [-4.765, 2.649, 20.053], [-1.524, 2.65, 20.054], [-6.29, 0.137, 20.011], [-3.145, -0.02, 19.964], [-4.651, 0.907, 22.321], [-3.145, 3.526, 22.292], [-6.29, 3.668, 22.428], [-1.639, 0.906, 22.32]]}}], "run_times": ["structure search with the learned potential PET-MAD, 2 runs (99 to 149 atoms): 480 to 582 s each on 16 vCPUs (AMD EPYC).", "r²SCAN relaxation in our DFT code, 2 runs (99 to 149 atoms): 113 to 365 s each on 16 vCPUs (AMD EPYC).", "r²SCAN single point in our DFT code (149 atoms): 808 s on 16 vCPUs (AMD EPYC).", "r²SCAN single point in our DFT code (99 atoms): 178 s on 16 vCPUs (Intel Xeon)."]}